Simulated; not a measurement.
{"formula": "ScAl3N4", "space_group": "Cm", "property": "point defect", "of": {"defect": "interstitial Al"}, "method": {"name": "r²SCAN supercell at one k-point, searched from several starting structures in PBEsol, corrected for its size, and set against HSE06's band edges", "program": "VASP 6.6.1, with our DFT code for the band edges and the permittivity, and pydefect 0.10.1 for the correction", "known_error": "This sort of defect wasn't checked systematically, but donors' levels deeper than 0.1 eV were 0.4 eV from measured ones on average, and anion vacancies' 0.6 eV; formation energies were 0.5 eV off for Schottky and Frenkel pairs, nearly all in halides, and a like calculation of neutral oxygen vacancies was 0.8 eV off."}, "notes": ["Charges from +3 to −1 were calculated, in a supercell of 72 atoms whose images lie 9.6 Å apart. There, at one mean-value k-point, away from Γ, VASP relaxed ten defect structures with PBEsol, and then, with r²SCAN, the best at each charge that the defect held. A relaxation stops, often at its first step in the second functional, once it is predicted to gain under 4 meV more in the first or 8 meV in the second, and that gain is counted. One that runs out of steps may have up to 50 meV left. The size correction (after Kumagai and Oba) uses a static permittivity of 9.0 to 10.9 by axis.", "The remaining notes are on the crystal's structure and ground state.", "The gap in r²SCAN is typically 20 to 30% too narrow, by our tests."], "caution": "Some of these results are doubtful; see the notes after them.", "values": {"host_band_gap_eV": 5.03, "stable_charges": null, "transition_levels": [{"charges": "+3/+2", "above_valence_band_eV": 3.42, "below_conduction_band_eV": 1.61}, {"charges": "+2/+1", "above_valence_band_eV": null, "below_conduction_band_eV": null}, {"charges": "+1/0", "above_valence_band_eV": null, "below_conduction_band_eV": null}], "formation_energy_with_fermi_level_at_valence_band_top_eV": {"+3": -4.39, "+2": -0.97, "+1": null, "0": 6.44}, "formation_energy_with_fermi_level_in_mid_gap_eV": 3.16, "growth_for_these_energies": {"favours_the_defect": "most", "chemical_potentials_from_elements_at_0_K_eV": {"Al": -0.21}, "in_equilibrium_with": ["the phases into which the crystal would decompose, in its place", "solid AlN from the Materials Project", "solid ScAl₃ from the Materials Project"]}, "opposite_growth": {"chemical_potentials_from_elements_at_0_K_eV": {"Al": -2.23}, "in_equilibrium_with": ["the phases into which the crystal would decompose, in its place", "N₂ gas at 1000 K and 1 bar", "solid ScN from the Materials Project"], "adds_to_formation_energy_eV": 2.03}, "unpaired_electrons": {"+3": 0, "+2": 1, "+1": 0, "0": 1}}, "structure": {"cell": {"a": 11.564, "b": 3.205, "c": 5.596, "beta": 118.94}, "sites": [["Sc", "2a", 0, 0, 0], ["Al", "2a", 0.2402, 0, 0.8994], ["Al", "2a", 0.4946, 0, 0.4882], ["Al", "2a", 0.7479, 0, 0.4151], ["N", "2a", 0.052, 0, 0.6956], ["N", "2a", 0.3007, 0, 0.2941], ["N", "2a", 0.5628, 0, 0.2479], ["N", "2a", 0.7946, 0, 0.7943]], "relaxed_in": "r²SCAN", "starting_structure": "an ordered model of a disordered alloy, made by putting other elements into a structure from the Materials Project or the Crystallography Open Database and relaxing it with the learned potential PET-OMat"}, "ground_state": {"method": "r²SCAN", "program": "our DFT code", "energy_above_hull_meV_per_atom": 157, "magnetic_order": "none"}, "notes_on_the_results": {"notes": ["Aligned by the mean electrostatic potential, HSE06's valence-band top lies 0.70 eV below r²SCAN's, and its conduction-band bottom 0.05 eV above r²SCAN's, whose gap is 4.28 eV with the supercell's settings. Unless it is said below, a deep level stays put while those edges move, so its depth changes by that edge's shift.", "At a charge of +3, it has 5 N at 1.87 to 2.17 Å. At a charge of +2, with one unpaired electron and 58% of the atoms' spin on one Sc, it has 5 N at 1.85 to 2.24 Å. At a charge of 0, with one unpaired electron and 57% of the atoms' spin on two Sc and one Al, it has 4 N at 1.87 to 2.09 Å and 1 Al at 2.27 Å, and one N atom has moved 1.2 Å off its site.", "At a charge of +1 it or the atoms near it can rearrange, but the best such structure that was found misses being stable by 0.33 eV where it comes nearest: it has 3 N at 1.85 to 1.98 Å, and one N atom has moved 1.2 Å off its site.", "These energies put the crystal 157 meV per atom above its competing phases of other formulas, so it is taken as level with them, which narrows the chemical potentials' range or fixes them. From its element at 0 K, whatever else that would form, it costs 0.21 eV less.", "The following capture's numbers are only for information, and aren't settled, since the energy of one of its two charges isn't. At a charge of 0 the defect can capture a hole from the valence-band top, which frees 3.37 eV. The atoms then move, by 9.9 amu^½ Å in mass-weighted distance, and give 0.75 eV to phonons, so the emission peaks at 2.62 eV. Of that relaxation, 0.19 eV is the correction for the cell's size, mostly for the ions' polarisation beyond it. The motion and its forces are only those within the cell. By the forces that set off that motion, the phonons' mean energy is 71 meV, and so the Huang–Rhys factor is 11. That makes the band 0.54 eV wide at half its height in the cold, and 0.58 eV at 300 K. The two states' parabolas cross 2.3 eV up, which is the classical barrier to capture without light. Any error in HSE06's gap passes into these energies. This capture is at the level (+1/0), 3.37 eV above the valence-band top and 1.66 eV below the conduction-band bottom. That isn't among the levels above, since the state at a charge of +1 misses being stable by 0.33 eV where it comes nearest. In that state, it has 3 N at 1.85 to 1.98 Å, and one N atom has moved 1.2 Å off its site.", "The closed shell at a charge of +1 came out unstable beside a stable open one, from whose structure it wasn't started. So a lower form or spin of it may have been missed, and its energy and levels aren't settled.", "These numbers aren't settled, and are only for information. The charges that came out stable are +3, +2 and 0. With the Fermi level at the valence-band top, the formation energy came out at 3.07 eV at a charge of +1. Counted from the valence-band top, the runs put the level (+2/0) at 3.71 eV.", "With the Fermi level at the valence-band top, the formation energy is 12.71 eV at a charge of −1. By these runs that charge is never stable, and in a larger cell the defect may not keep it.", "N₂ is taken as no richer than at 1000 K and 1 bar, and all else is at 0 K. With the Fermi level less than 1.46 eV above the valence-band top its energy is below zero, so it would form until it had pushed the Fermi level back. No growth is in equilibrium with so unstable a crystal. Its own atoms' chemical potentials are on average 0.16 eV higher than those that are used, and one element's may be several times that, which would shift the formation energies, but not the levels.", "The size correction reaches 2.5 eV, so the energy at a charge of +3 is less sure. Each charge's spin was chosen in PBEsol, at a k-point that splits degenerate levels, so a higher one may be the true one. Only its likeliest places were calculated, so a lower one may have been missed. Only the nearest neighbours are listed, so longer bonds may be left out. HSE06 often makes so wide a gap too narrow, by a few tenths of an eV or, in the widest, by over 2 eV, so levels may lie further from one edge or both than is given, and one just inside the true gap may be missed. The edges' error also passes into the formation energies of charged states, and of those with a shallow or localised carrier."]}, "run_times": {"this_property": ["Our DFT code, r²SCAN single point (8 atoms, 96 k-points): 5 s on 4 vCPUs (AMD EPYC).", "Our DFT code, HSE06 single point with band energies (8 atoms, 72 k-points, bands at 6 k-points): 33 s on 16 vCPUs (AMD EPYC).", "Our DFT code, r²SCAN single point with band energies (8 atoms, 225 k-points, bands at 4 k-points): 9 s on 4 vCPUs (AMD EPYC).", "Our DFT code, r²SCAN DFPT Γ-point phonons, permittivity and Born charges with their ground state (8 atoms, 96 k-points, further k-points of its own for the field's response): 12 s on 16 vCPUs (AMD EPYC).", "pydefect, finite-size charge corrections, 14 runs: 2 to 5 s each on 4 vCPUs (Intel Xeon), summing to 36 s.", "Its runs, timed or not, include those on the perfect crystal, and any on an element, but not those behind its hull of competing phases."]}}